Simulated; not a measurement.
{"formula": "TlPb2YCl8", "space_group": "P2/m", "property": "relaxed structure and formation energy", "method": {"name": "r²SCAN+rVV10", "program": "dft"}, "notes": ["A learned potential took the relaxation's first steps, and DFT finished it. No distortion of lower symmetry was looked for, except any that an order of spins or orbitals brings, so the crystal may be unstable against one.", "The values with spin–orbit coupling rest on a further run, with no atom moved. All the others leave it out. In our tests on four compounds of Pb, formation energies lay 0.12 eV per atom below measured enthalpies on average without the coupling, and 0.03 below with it.", "The hull is built from a list of measured and predicted phases of these elements, in the same method. Most of those were relaxed by a learned potential and then loosely by DFT, which in a few left the potential's cell as it was.", "In our tests the cohesive energies of 22 transition metals missed by 0.4 eV per atom on average, and a compound carries its elements' errors in proportion.", "Without spin–orbit coupling, which lowers free atoms of Tl, Pb, Bi and Po, the cohesive energy is too high.", "A label such as Cl1 counts that element's sites, in the structure's order.", "Our list of phases has no other structure of this formula, so none was compared.", "The gap of a halide in r²SCAN+rVV10 is typically 25 to 35% too narrow, by our tests.", "With spin–orbit coupling a gap in r²SCAN+rVV10 is usually too narrow, so it needn't be nearer the real one than the gap without."], "structure": {"cell": {"a": 6.447, "b": 8.816, "c": 6.638, "beta": 90.46}, "sites": [["Tl", "1a", 0, 0, 0], ["Pb", "2l", 0.5, 0.2496, 0.5], ["Y", "1b", 0, 0.5, 0], ["Cl", "2m", 0.2577, 0, 0.6131], ["Cl", "2n", 0.2281, 0.5, 0.6667], ["Cl", "4o", 0.247, 0.2864, 0.1418]], "relaxed_in": "r²SCAN+rVV10", "before_relaxation": {"source": "a calculated one from the Alexandria database", "space_group": "P2/m", "cell": {"a": 6.576, "b": 8.944, "c": 6.865, "beta": 90.85}, "sites": [["Tl", "1a", 0, 0, 0], ["Pb", "2l", 0.5, 0.2498, 0.5], ["Y", "1b", 0, 0.5, 0], ["Cl", "2m", 0.2762, 0, 0.6324], ["Cl", "2n", 0.2442, 0.5, 0.688], ["Cl", "4o", 0.2304, 0.2877, 0.1598]]}}, "values": {"formation_energy_eV_per_atom": -1.777, "energy_above_hull_meV_per_atom": 78, "cohesive_energy_eV_per_atom": 3.73, "band_gap_eV": 3.46, "gap_is_direct": false, "least_direct_gap_eV": 3.84, "density_g_per_cm3": 4.36, "volume_Å3_per_atom": 31.44, "magnetic_order": "none", "formation_energy_with_spin_orbit_eV_per_atom": -1.709, "band_gap_with_spin_orbit_eV": 2.9, "least_direct_gap_with_spin_orbit_eV": 3.24, "dimensions_of_bonding": 3, "is_polar": false, "nearest_neighbours_Å": {"Y–Cl": 2.63, "Pb–Cl": 2.8, "Tl–Cl": 3.07}, "neighbours": {"Tl": "6 Cl (2 at 3.07 and 4 at 3.13 Å) [TlCl₆ octahedron, angles 72 to 108°]", "Pb": "6 Cl (2 at 2.80, 2 at 2.89 and 2 at 3.03 Å) [PbCl₆ octahedron, angles 77 to 100°]", "Y": "6 Cl (4 at 2.63 and 2 at 2.67 Å) [YCl₆ octahedron]", "Cl1": "2 Pb at 2.80 Å and 1 Tl at 3.07 Å", "Cl2": "1 Y at 2.67 Å and 2 Pb at 3.03 Å", "Cl3": "1 Y at 2.63 Å, 1 Pb at 2.89 Å and 1 Tl at 3.13 Å"}, "lowest_mixture_of_other_formulas": [{"formula": "PbCl2", "space_group": "Pnma", "share_of_atoms": 0.5, "formation_energy_eV_per_atom": -1.464, "structure_is_from": "the Materials Project"}, {"formula": "TlY2Cl7", "space_group": "P2_1/c", "share_of_atoms": 0.278, "formation_energy_eV_per_atom": -2.433, "structure_is_by_analogy": true}, {"formula": "Tl2YCl5", "space_group": "Pnma", "share_of_atoms": 0.222, "formation_energy_eV_per_atom": -2.012, "structure_is_from": "Alexandria"}], "energy_above_that_mixture_meV_per_atom": 78}, "notes_on_the_results": {"notes": ["Through its 6 Cl, Tl shares edges with 2 Y, and corners with 8 Pb. Through its 6 Cl, Pb shares edges with 2 Pb, and corners with 4 Tl and 4 Y. Through its 6 Cl, Y shares edges with 2 Tl, and corners with 8 Pb.", "The formation energy is relative to hcp Tl, fcc Pb, hcp Y (ferromagnetic in r²SCAN+rVV10, unlike the real metal; the moments lower that metal by about 40 meV per Y atom) and Cl₂ molecules.", "No moments survive from a start with parallel spins.", "The band gap is indirect, from a point near k = (0.16, 0.5, −0.15) to the zone-boundary point k = (0.5, 0, 0). The least direct gap lies at the zone-boundary point k = (0.5, 0, 0). Here k is in the reciprocal axes of the conventional cell."], "on_the_method": {"known_error": "On compounds with a large volume per atom in our tests, it missed measured formation enthalpies by 0.06 eV per atom and volumes by 1.7% on average. Its competing phases and elements may have used any of our builds. Put on one zero, their energies agreed within 0.13 meV per atom in nine of ten, but about one magnetic run in fifty ended in another state."}}, "run_times": {"relaxation_and_ground_state": ["The learned potential PET-MAD, first guess at the structure, which DFT may not use (12 atoms): 13 s on 4 vCPUs (Intel Xeon).", "r²SCAN+rVV10 single point, 2 runs (12 atoms): 11 s (3×3×3 k-mesh) and 24 s (24 k-points, spin-polarised) on 4 vCPUs (Intel Xeon).", "r²SCAN+rVV10 relaxation, 2 runs (12 atoms): 8 s (96 k-points, 2 steps) and 12 s (24 k-points, 7 steps) on 16 vCPUs (Intel Xeon).", "r²SCAN+rVV10 single point with band energies, 2 runs (12 atoms, 24 k-points): 14 s (bands at 89 k-points) and 16 s (bands at 37 k-points) on 16 vCPUs (Intel Xeon).", "r²SCAN+rVV10 single point with band energies (12 atoms, 24 k-points, bands at 10 k-points): 15 s on 4 vCPUs (Intel Xeon).", "r²SCAN+rVV10+SOC single point with band energies, 2 runs (12 atoms, 3×3×3 k-mesh): 12 s (bands at 13 k-points) and 16 s (with a search for the band edges over many further k-points) on 16 vCPUs (Intel Xeon).", "Together these used 25 vCPU-minutes."]}}